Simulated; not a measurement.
{"material": "MnPdGe on ZnO(000-1)", "family": "contacts to zinc oxide and gallium oxide", "design": {"semiconductor": "ZnO", "face": "(000-1)", "contact": "MnPdGe"}, "method": "Our DFT code. The contact is strained by up to 7% to fit the semiconductor's face, in up to eight orientations. For each, the learned potential PET-MAD searches where the two crystals end and how their outer atoms lie. Cells are ranked by its interface energy plus its energy for straining 1 nm of the contact. The lowest four, of those within 0.4 J/m² of the lowest, are relaxed in r²SCAN with PAW at 480 eV. Each alternates semiconductor and contact, with no vacuum and two interfaces, which are searched separately. Unless the face is polar, its barrier is the mean of the two. The electrostatic potential in the semiconductor's middle places the bulk's HSE06 band edges against r²SCAN's Fermi level, and the result is the mean over the cells. A cell's k-mesh is shifted to leave out the zone's centre and its other high-symmetry points, so that r²SCAN's narrow gap holds the Fermi level back less. VASP supplied the edges' small steps from the k-mesh to the true extrema, and the valence edge's rise by spin–orbit coupling.", "check_against_measurements": {"summary": "This method failed its comparison with measurements on such contacts. Against published electron barriers of 28 contacts on ZnO and β-Ga₂O₃, it was 0.57 eV off (root mean square), and 0.28 eV too low on average. The difference between two contacts was 0.75 eV off, which is worse than the 0.25 eV of predicting none, as it makes barriers vary with the metal far more than measured ones do. Compounds and interface energies are unchecked. That comparison came before the search was made to favour stoichiometric faces, and a rerun of most of its cases was still worse than predicting none. The calculated gaps of ZnO and β-Ga₂O₃ are only 2.50 and 4.19 eV, against a measured 3.35 (as quoted in Allen's thesis, University of Canterbury, 2008) and 4.88 (as quoted by Mock et al., Physical Review B 96, 245205, 2017), so hole barriers are probably too low. So these values are this method's, and aren't known to be a real contact's.", "properties": {}}, "no_result": "2 of its 2 cells gave no result, as their electrons didn't reach self-consistency, their distances or energies were impossible, or their runs were lost.", "run_times": ["structure search with the learned potential PET-MAD, 2 runs (107 to 222 atoms): 417 to 786 s each on 16 vCPUs (Intel Xeon)."]}